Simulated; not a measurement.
{"formula": "C6H16N6NiS2", "space_group": "P-1", "property": "band gap", "method": {"name": "HSE06, without phonons or spin–orbit coupling, but for the values that name the coupling", "program": "dft", "known_error": ""}, "notes": ["Coordinates of k are in the reciprocal axes of the conventional cell."], "structure": {"cell": {"a": 5.533, "b": 7.132, "c": 7.628, "alpha": 71.08, "beta": 89.24, "gamma": 82.6}, "sites": [["Ni", "1a", 0, 0, 0], ["C", "2i", 0.1056, 0.8114, 0.3749], ["C", "2i", 0.2048, 0.3293, 0.7465], ["C", "2i", 0.3498, 0.8495, 0.7661], ["N", "2i", 0.1085, 0.1424, 0.7542], ["N", "2i", 0.3008, 0.0387, 0.6749], ["N", "2i", 0.4885, 0.2666, 0.3019], ["H", "2i", 0.0489, 0.7398, 0.5162], ["H", "2i", 0.0635, 0.4333, 0.7784], ["H", "2i", 0.1742, 0.9501, 0.367], ["H", "2i", 0.2479, 0.7137, 0.3356], ["H", "2i", 0.2703, 0.3971, 0.6073], ["H", "2i", 0.3559, 0.2928, 0.847], ["H", "2i", 0.4029, 0.1965, 0.4204], ["H", "2i", 0.406, 0.3959, 0.2114], ["S", "2i", 0.2006, 0.7339, 0.9674]], "relaxed_in": "r²SCAN+rVV10", "starting_structure": "a measured one from the Crystallography Open Database"}, "values": {"band_gap_eV": 3.44, "gap_type": "indirect", "valence_top_at": "zone-boundary point k = (0, 0.5, 0.5)", "conduction_bottom_at": "zone-boundary point k = (0.5, 0.5, 0.5)", "least_direct_gap_eV": 3.49, "least_direct_gap_at": "zone-boundary point k = (0.5, 0.5, 0.5)", "band_gap_with_spin_orbit_eV": 3.43}, "ground_state": {"method": "r²SCAN+rVV10", "program": "dft", "energy_above_hull_meV_per_atom": 196, "band_gap_eV": 1.61, "magnetic_order": "none"}, "notes_on_the_results": {"notes": ["The gap with spin–orbit coupling is HSE06's, less the 0.01 eV that the coupling takes from the gap in r²SCAN on this structure.", "The remaining notes are on the crystal's structure and ground state.", "Its volume ends 5% smaller than in the measured structure from which it began. The calculation leaves out thermal and zero-point expansion."]}, "run_times": {"this_property": ["HSE06 single point with band energies (31 atoms, 36 k-points, bands at 6 k-points): 21 s on 16 vCPUs (AMD EPYC).", "r²SCAN single point, 2 runs (31 atoms): 5 s (36 k-points) and 12 s (144 k-points) on 16 vCPUs (AMD EPYC).", "r²SCAN single point with band energies, 2 runs (31 atoms, 36 k-points): 8 s (bands at 29 k-points) and 10 s (bands at 151 k-points) on 16 vCPUs (AMD EPYC).", "r²SCAN+SOC single point with band energies (31 atoms, 36 k-points, with a search for the band edges over many further k-points): 13 s on 16 vCPUs (AMD EPYC).", "Together these used 18 vCPU-minutes.", "Of these, the runs added for a study of the band edges with spin–orbit coupling (methods run: r²SCAN, r²SCAN+SOC) used 13 vCPU-minutes.", "A calculation may also rest on runs that weren't added for it."]}}